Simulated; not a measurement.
{"formula": "FeSi4P4", "space_group": "P1", "property": "self-trapping of a carrier as a small polaron", "of": {"carrier": "electron"}, "method": {"name": "r²SCAN supercell at one k-point, searched from several distortions in PBEsol, with the carrier's self-interaction avoided by taking its energy from an orbital of the distorted, neutral cell and its forces from a run with a twentieth of it", "program": "VASP 6.6.1, with our DFT code for the permittivities", "known_error": "In 34 cases in oxides and halides, of which only three were free holes, it agreed with measurement on whether a carrier traps itself."}, "notes": ["A starting distortion around a single atom was calculated for Fe, and for no other element. The ions of Fe are kept low-spin, and the method hasn't been tested on them.", "Only a few of the crystal's bonds and sites were distorted, so a trap elsewhere isn't ruled out.", "The remaining notes are on the crystal's structure and ground state.", "The gap in r²SCAN is typically 20 to 30% too narrow, by our tests."], "structure": {"cell": {"a": 4.873, "b": 5.545, "c": 6.06, "alpha": 85.34, "beta": 68.37, "gamma": 70.39}, "sites": [["Fe", "1a", 0, 0, 0], ["Si", "1a", 0.2385, 0.3382, 0.431], ["Si", "1a", 0.3458, 0.5999, 0.8853], ["Si", "1a", 0.681, 0.7771, 0.2165], ["Si", "1a", 0.8473, 0.9715, 0.6973], ["P", "1a", 0.1568, 0.0112, 0.3092], ["P", "1a", 0.3296, 0.2194, 0.7686], ["P", "1a", 0.6341, 0.3998, 0.1177], ["P", "1a", 0.7637, 0.6423, 0.5646]], "relaxed_in": "r²SCAN", "starting_structure": "a calculated one from the Materials Project"}, "values": {"trapping_energy_eV": 0.0}, "ground_state": {"method": "r²SCAN", "program": "our DFT code", "energy_above_hull_meV_per_atom": 0, "magnetic_order": "none"}, "notes_on_the_results": {"notes": ["The supercell has 63 atoms, and its images lie 9.5 Å apart. In that cell, at one mean-value k-point, away from Γ, VASP relaxed one starting distortion with PBEsol, in which it never bound the electron, and then that one with r²SCAN. In r²SCAN, at that k-point, the undistorted cell's lowest empty orbital is 59% on Fe, 22% on Si and 19% on P, counting only what lies within spheres about the atoms, which would miss much of it if it is s-like.", "No self-trapped electron was found. From the likeliest starting structure it spread too far to count as localised in both functionals, even when the forces that it exerts on the atoms were artificially increased. So the trapping energy is given as 0. A large polaron, wider than the cell, isn't ruled out."]}, "run_times": {"this_property": ["Our DFT code, r²SCAN single point (9 atoms, 75 k-points): 10 s on 4 vCPUs (Intel Xeon 6975P-C).", "Our DFT code, r²SCAN DFPT Γ-point phonons, permittivity and Born charges with their ground state (9 atoms, 120 k-points, further k-points of its own for the field's response): 60 s on 16 vCPUs (AMD EPYC)."]}}